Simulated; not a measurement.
{"property": "how strain changes a hop's barrier", "host": "zinc-blende GaAs", "formula": "GaAs", "defect": "Ti on a site of Ga paired with a vacancy of Ga", "symbol": "Ti_Ga–v_Ga", "method": "Plane-wave PAW DFT, in a supercell of 256 sites with one k-point away from Γ, Gaussian smearing of 0.01 eV and no symmetry, at 0 K and without vibrations, dispersion or spin–orbit coupling. The starts are the lowest form and the highest saddle of the lowest path for long-range travel that a search with elastic bands had found in r²SCAN, without strain and with an older build. That path keeps the vacancy within 5.6 Å of the guest. r²SCAN relaxed the atoms to 0.005 eV/Å without strain, and to 0.01 at each strain of the series. The saddle, to twice those forces, came from a minimum-mode search that tested its curvature and order once but not its ends, and was mostly followed by relaxations across that mode and our own Newton steps along it. HSE06 and PBEsol each moved the atoms again, without strain. Each method has its own lattice and elastic constants, and its cutoff's middle is 450 eV in r²SCAN, 390 eV in HSE06 and 390 eV in PBEsol. Each relaxed cell was searched for lower electronic states. A strained one starts from the unstrained structure and magnetic order, so another form may come lower under strain. Dipoles come from the stress less the perfect supercell's, averaged over the defect's own symmetry. Charged formation energies have Kumagai and Oba's correction, with r²SCAN's static permittivity and its slope in the strain. Their dipoles take the band edge's own slope, in place of the program's estimated offset. A barrier is a plain difference of energies.", "known_error": "This kind missed its check against measurements. The main methods missed five measured migration volumes, all small, by 93% of their mean size on average. Only one was in a host with a gap, germanium, where r²SCAN has the right sign but over twice the size. No saddle's anisotropy was checked. A migration volume can depend on the supercell's size, mostly in oxides and Ge. In r²SCAN a larger supercell changed 13 of 77 migration volumes by over 10% and 0.5 Å³, with a median of 19% among those. Ten of them were among the 32 in oxides, and two among the five in Ge.", "definitions": "Strain and stress are positive in tension. The conventional cell's a lies along x and its b in the plane of x and y, and tensors are listed as xx, yy, zz, yz, xz and xy. The elastic dipole is minus the formation energy's slope in the strain, with the atoms' chemical potentials fixed. The relaxation volume is that energy's slope in the pressure, where 1 Å³ is 6.24 meV/GPa. It's the crystal's change of volume at a fixed number of sites. An atom's listed neighbours are only its nearest, and may leave out bonds that are over about a tenth longer. So these volumes and the series leave out the new site that a vacancy's atom may take elsewhere, which its formation volume and enthalpy would include. A charged defect's values depend on where its electrons go, and have the Fermi level tied to the valence band's top unless they name the conduction band. Where a strain splits either edge, dipoles and slopes take its mean. The barrier is the saddle's energy over the lowest form's, which needn't lie beside it, and leaves out the defect's formation. The migration dipole is the saddle's less the mean over the lowest form's orientations, and a positive migration volume means that pressure raises the barrier. Under biaxial strain the crystal is a film on the named plane with a free face, and under uniaxial stress a bar along the named direction with free sides, both by linear elasticity. Slopes are for the printed orientation under each equivalent plane or direction. The series takes at each sign the one that lowers the energy most, as if the defect could turn, and does so for the form and the saddle separately, so it gives the easiest copy of this hop, which needn't be enough for long-range travel. The barrier's slopes hold only while a strain splits the lowest form's orientations by less than kT.", "notes": ["Another saddle on the path lay within 0.15 eV of this one, and could become the highest under strain.", "This charge needn't be the stable one at a given Fermi level."], "host_crystal": {"space_group": "F-43m", "a_b_c_Å": {"r²SCAN": [5.668, 5.668, 5.668], "HSE06": [5.684, 5.684, 5.684], "PBEsol": [5.659, 5.659, 5.659]}, "volume_per_atom_Å3": {"r²SCAN": 22.76, "HSE06": 22.95, "PBEsol": 22.66}, "bulk_modulus_GPa": {"r²SCAN": 72, "HSE06": 72, "PBEsol": 69}, "elastic_constants_in_r²SCAN_GPa": {"C11": 117, "C12": 50, "C44": 60}, "band_gap_eV": {"r²SCAN": 0.96, "HSE06": 1.28, "PBEsol": 0.43}, "gap_under_pressure_meV_per_GPa": {"r²SCAN": 110.7, "HSE06": 117.0, "PBEsol": 107.0}}, "lowest_form": {"charge": -2, "net_spin_μB": 0, "structure_in_r²SCAN": {"point_group_within_0.04_Å": "m", "in_words": "One Ti has 4 As at 2.39 to 2.51 Å, and lies on a site of Ga, which in the perfect crystal has 4 neighbours at a mean 2.45 Å. A site of Ga, which in the perfect crystal has 4 neighbours at a mean 2.45 Å, is empty, with 3 As at 2.16 to 2.18 Å and 1 As at 2.43 Å from its middle.", "nearest_atoms_Å": ["Ti 1.40 -1.40 0.00", "As -2.64 2.64 1.26", "As -2.65 0.14 -1.25", "As -0.14 2.65 -1.25", "As 0.02 -0.02 1.39", "As 2.85 0.03 -1.44", "As -0.03 -2.85 -1.44", "As 2.85 -2.85 1.44"]}, "Bader_charges_and_volumes_in_r²SCAN": "Ti +1.52 e and 12.6 Å³; the perfect host's As -0.77 e and 28.9 Å³; the perfect host's Ga +0.77 e and 16.6 Å³", "elastic_dipole_eV": {"r²SCAN": [-4.4, -4.4, -4.0, -0.1, 0.1, 1.3], "HSE06": [-4.6, -4.6, -4.3, -0.2, 0.2, 1.2], "PBEsol": [-6.9, -6.9, -6.6, -0.3, 0.3, 1.0]}, "relaxation_volume_Å3": {"r²SCAN": -9.4, "HSE06": -10.1, "PBEsol": -15.7}, "relaxation_volume_with_the_Fermi_level_at_the_conduction_band_Å3": {"r²SCAN": -44.9, "HSE06": -47.6, "PBEsol": -49.9}}, "saddle": {"charge": -2, "net_spin_μB": 0, "structure_in_r²SCAN": {"point_group_within_0.04_Å": "1", "in_words": "One Ti has 4 As at 2.40 to 2.52 Å and 1 Ga at 3.02 Å, and lies on a site of Ga, which in the perfect crystal has 4 neighbours at a mean 2.45 Å. One Ga lies between the sites, with 1 As at 2.34 Å, 1 As at 2.57 Å, 1 As at 2.75 Å and 1 Ti at 3.02 Å. A site of Ga, which in the perfect crystal has 4 neighbours at a mean 2.45 Å, is empty, with 2 As at 2.19 to 2.22 Å and 2 As at 2.47 to 2.53 Å from its middle. A site of Ga, which in the perfect crystal has 4 neighbours at a mean 2.45 Å, is empty, with 1 As at 2.12 Å, 1 As at 2.30 Å, 1 As at 2.48 Å and 1 As at 3.09 Å from its middle. The host's other largest moves are As by 0.65 Å, As by 0.33 Å and Ga by 0.30 Å.", "nearest_atoms_Å": ["Ga -0.18 0.24 -0.57", "Ti 0.94 -1.99 1.13", "As -3.01 2.12 2.36", "As 2.31 2.10 -2.98", "As 0.04 2.57 -0.67", "As -3.00 -0.49 -0.27", "As -0.34 -0.55 2.55", "As 2.42 -0.59 -0.18", "As -0.47 -0.60 -2.98", "As -0.49 -3.40 -0.37", "As 2.46 -3.39 2.58", "Ga -2.05 -2.08 -1.83"]}, "Bader_charges_and_volumes_in_r²SCAN": "Ti +1.48 e and 12.0 Å³; Ga +0.66 e and 17.6 Å³", "elastic_dipole_eV": {"r²SCAN": [-5.3, -0.9, -4.1, 1.4, 1.3, 2.8], "HSE06": [-5.8, -1.2, -4.6, 1.5, 1.4, 2.4], "PBEsol": [-6.5, -4.0, -6.1, 1.4, 1.2, 2.6]}, "relaxation_volume_Å3": {"r²SCAN": -7.6, "HSE06": -8.6, "PBEsol": -12.9}, "relaxation_volume_with_the_Fermi_level_at_the_conduction_band_Å3": {"r²SCAN": -43.1, "HSE06": -46.1, "PBEsol": -47.1}}, "hop": {"largest_moves_between_its_ends": "Ga by (-2.7, 0.0, 2.7) Å", "barrier_eV": {"r²SCAN": 1.85, "HSE06": 1.86, "PBEsol": 1.56}, "migration_dipole_eV": {"r²SCAN": [-1.0, 3.3, 0.1, 1.4, 1.3, 2.8], "HSE06": [-1.3, 3.3, 0.0, 1.5, 1.4, 2.4], "PBEsol": [0.2, 2.7, 0.7, 1.4, 1.2, 2.6]}, "migration_volume_Å3": {"r²SCAN": 1.8, "HSE06": 1.5, "PBEsol": 2.8}, "slopes_of_the_barrier": {"meV_per_%_of_biaxial_strain": {"(0 0 1)": {"r²SCAN": -22, "HSE06": -20, "PBEsol": -24}, "(0 1 0)": {"r²SCAN": 37, "HSE06": 41, "PBEsol": 15}, "(1 0 0)": {"r²SCAN": -44, "HSE06": -44, "PBEsol": -32}}, "meV_per_%_of_strain_under_uniaxial_stress": {"[1 1 0]": {"r²SCAN": -39, "HSE06": -34, "PBEsol": -38}, "[1 -1 0]": {"r²SCAN": 18, "HSE06": 14, "PBEsol": 15}, "[1 0 -1]": {"r²SCAN": 31, "HSE06": 35, "PBEsol": 20}, "[0 1 1]": {"r²SCAN": -36, "HSE06": -37, "PBEsol": -30}, "[0 1 -1]": {"r²SCAN": -7, "HSE06": -6, "PBEsol": -1}, "[1 0 1]": {"r²SCAN": 5, "HSE06": 6, "PBEsol": -5}}}, "classical_rates_with_an_assumed_prefactor_of_1e13_per_s": {"at_400_°C": {"log10_of_hops_per_s": {"r²SCAN": -0.8, "HSE06": -0.9, "PBEsol": 1.3}, "factor_at_1_GPa_of_pressure": {"r²SCAN": 0.82, "HSE06": 0.85, "PBEsol": 0.74}, "range_of_the_methods_in_decades": 2.2}}}, "agreement_of_the_methods": "Each of the defect's volumes and slopes has 3 methods. Of the 12 that aren't close to zero, they agree on every sign, and their range is a median 23% of the largest size.", "series_in_r²SCAN": {"hydrostatic_pressure": {"volume_change_%": [-1.5, 0.0, 1.5], "pressure_GPa": [1.13, 0.0, -1.05], "lowest_form": {"mean_distance_from_Ti_to_its_4_nearest_As_Å": [2.465, 2.473, 2.481], "mean_distance_from_an_empty_site_of_Ga_to_its_neighbours_Å": [2.2, 2.239, 2.278]}, "saddle": {"mean_distance_from_Ti_to_its_4_nearest_As_Å": [2.452, 2.458, 2.466], "mean_distance_from_an_empty_site_of_Ga_to_its_neighbours_less_any_that_has_left_its_site_Å": [2.396, 2.425, 2.452]}, "barrier_eV": [1.859, 1.848, 1.835]}, "biaxial_strain_on_(0 0 1)_unless_another_is_named": {"strain_%": [-2.0, -1.0, 0.0, 1.0, 2.0], "stress_GPa": [-2.68, -1.29, 0.0, 1.2, 2.31], "volume_change_per_unit_strain": 1.15, "lowest_form": {"plane": ["(0 0 1)", "(0 0 1)", null, "(0 1 0)", "(0 1 0)"], "mean_distance_from_Ti_to_its_4_nearest_As_Å": [2.463, 2.467, 2.473, 2.479, 2.486], "mean_distance_from_an_empty_site_of_Ga_to_its_neighbours_Å": [2.186, 2.212, 2.239, 2.27, 2.302]}, "saddle": {"plane": ["(0 1 0)", "(0 1 0)", null, "(1 0 0)", "(1 0 0)"], "mean_distance_from_Ti_to_its_4_nearest_As_Å": [2.45, 2.454, 2.458, 2.465, 2.471], "mean_distance_from_an_empty_site_of_Ga_to_its_neighbours_less_any_that_has_left_its_site_Å": [2.379, 2.402, 2.425, 2.447, 2.468]}, "barrier_eV": [1.777, 1.814, 1.848, 1.795, 1.723]}, "uniaxial_stress_along_[1 1 0]_unless_another_is_named": {"strain_%": [-1.0, 0.0, 1.0], "stress_GPa": [-1.26, 0.0, 1.19], "volume_change_per_unit_strain": 0.56, "lowest_form": {"direction": ["[1 -1 0]", null, "[1 1 0]"], "mean_distance_from_Ti_to_its_4_nearest_As_Å": [2.471, 2.473, 2.476], "mean_distance_from_an_empty_site_of_Ga_to_its_neighbours_Å": [2.228, 2.239, 2.255]}, "saddle": {"direction": ["[1 0 -1]", null, "[1 1 0]"], "mean_distance_from_Ti_to_its_4_nearest_As_Å": [2.458, 2.458, 2.461], "mean_distance_from_an_empty_site_of_Ga_to_its_neighbours_less_any_that_has_left_its_site_Å": [2.409, 2.425, 2.435]}, "barrier_eV": [1.83, 1.848, 1.815]}}, "run_times": ["r²SCAN relaxation and search for lower states of the perfect supercell, in the DFT code (256 atoms): 281 s on 32 vCPUs (AMD EPYC).", "r²SCAN relaxation and search for lower states, in the DFT code (255 atoms): 1,103 s on 32 vCPUs (Intel Xeon).", "r²SCAN relaxations and searches for lower states under strain of the perfect supercell, in the DFT code, 7 runs (256 atoms): 473 to 864 s each on 32 vCPUs (AMD EPYC).", "r²SCAN relaxations and searches for lower states under strain, in the DFT code (255 atoms): 5,608 s on 32 vCPUs (AMD EPYC).", "r²SCAN saddle search and search for lower states, in the DFT code (255 atoms): 1,448 s on 32 vCPUs (AMD EPYC).", "r²SCAN saddle searches and searches for lower states under strain, in the DFT code (255 atoms): 5,151 s on 32 vCPUs (AMD EPYC).", "HSE06 relaxation and search for lower states of the perfect supercell, in the DFT code (256 atoms): 90 s on one H200.", "HSE06 relaxation and search for lower states, in the DFT code (255 atoms): 106 s on one H200.", "HSE06 saddle search and search for lower states, in the DFT code (255 atoms): 107 s on one H200.", "PBEsol relaxation and search for lower states of the perfect supercell, in the DFT code (256 atoms): 171 s on 32 vCPUs (AMD EPYC).", "PBEsol relaxation and search for lower states, in the DFT code (255 atoms): 337 s on 32 vCPUs (Intel Xeon).", "PBEsol saddle search and search for lower states, in the DFT code (255 atoms): 423 s on 32 vCPUs (AMD EPYC)."]}